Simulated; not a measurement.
{"formula": "SrHf(PO4)2", "space_group": "C2/m", "property": "relaxed structure and formation energy", "method": {"name": "r²SCAN", "program": "dft", "known_error": "On oxides and halides in our tests, it missed measured formation enthalpies by 0.07 eV per atom and volumes by 1% on average. Its competing phases and elements may have used one too. Put on one zero, their energies agreed within 0.13 meV per atom in nine of ten, but about one magnetic run in fifty ended in another state."}, "notes": ["The values with spin–orbit coupling rest on a further run, with no atom moved. All the others leave it out.", "The hull is built from a list of measured and predicted phases of these elements, in the same method. Most of those were relaxed by a learned potential and then loosely by DFT, which in a few left the potential's cell as it was.", "In our tests the cohesive energies of 22 transition metals missed by 0.4 eV per atom on average, and a compound carries its elements' errors in proportion.", "A label such as O1 counts that element's sites, in the structure's order.", "The formation energy is relative to fcc Sr (ferromagnetic in r²SCAN, unlike the real metal; the moments lower that metal by about 8 meV per Sr atom), hcp Hf, black P (measured enthalpies usually start from red P or else from white P, which lies higher) and O₂ molecules.", "The gap in r²SCAN is typically 20 to 30% too narrow, by our tests."], "caution": "Some of these results are doubtful; see the notes after them.", "structure": {"cell": {"a": 8.315, "b": 5.318, "c": 7.528, "beta": 92.39}, "sites": [["Sr", "2a", 0, 0, 0], ["Hf", "2c", 0, 0, 0.5], ["P", "4i", 0.3636, 0, 0.7277], ["O", "4i", 0.2358, 0, 0.575], ["O", "4i", 0.2985, 0, 0.9111], ["O", "8j", 0.0304, 0.2625, 0.2977]], "relaxed_in": "r²SCAN", "before_relaxation": {"source": "a calculated one, made by putting other elements into a structure from the Materials Project or the Crystallography Open Database and relaxing it with the learned potential PET-OMat", "space_group": "C2/m", "cell": {"a": 8.482, "b": 5.354, "c": 7.579, "beta": 91.75}, "sites": [["Sr", "2a", 0, 0, 0], ["Hf", "2c", 0, 0, 0.5], ["P", "4i", 0.3583, 0, 0.7273], ["O", "4i", 0.2299, 0, 0.5783], ["O", "4i", 0.295, 0, 0.9122], ["O", "8j", 0.0368, 0.2624, 0.3004]]}}, "values": {"formation_energy_eV_per_atom": -3.079, "energy_above_hull_meV_per_atom": 9, "cohesive_energy_eV_per_atom": 6.22, "band_gap_eV": 5.4, "gap_is_direct": true, "least_direct_gap_eV": 5.4, "density_g_per_cm3": 4.55, "volume_Å3_per_atom": 13.86, "magnetic_order": "none", "formation_energy_with_spin_orbit_eV_per_atom": -3.078, "band_gap_with_spin_orbit_eV": 5.38, "least_direct_gap_with_spin_orbit_eV": 5.38, "dimensions_of_bonding": 3, "is_polar": false, "nearest_neighbours_Å": {"P–O": 1.5, "Hf–O": 2.02, "Sr–O": 2.6}, "neighbours": {"Sr": "10 O (2 at 2.60, 4 at 2.64 and 4 at 3.20 Å) [2 more O at 3.82 Å]", "Hf": "6 O (2 at 2.02 and 4 at 2.09 Å) [HfO₆ octahedron, angles 84 to 96°]", "P": "4 O (1 at 1.50, 1 at 1.53 and 2 at 1.56 Å)", "O1": "1 P at 1.53 Å and 1 Hf at 2.02 Å (P–O–Hf 148°)", "O2": "1 P at 1.50 Å and 3 Sr (1 at 2.60 and 2 at 3.20 Å)", "O3": "1 P at 1.56 Å, 1 Hf at 2.09 Å (P–O–Hf 136°) and 1 Sr at 2.64 Å"}, "shortest_distances_of_other_pairs_Å": {"Sr–P": 3.52, "Sr–Hf": 3.76}, "lowest_mixture_of_other_formulas": [{"formula": "SrHf4(PO4)6", "space_group": "R-3", "share_of_atoms": 0.729, "formation_energy_eV_per_atom": -3.06, "structure_is_by_analogy": true}, {"formula": "Sr3(PO4)2", "space_group": "R-3m", "share_of_atoms": 0.271, "formation_energy_eV_per_atom": -3.162, "structure_is_from": "the Materials Project"}], "energy_above_that_mixture_meV_per_atom": 9}, "notes_on_the_results": {"notes": ["A learned potential took the relaxation's first steps, and DFT finished it. Its relaxation looked for no distortion of lower symmetry, except any that an order of spins or orbitals brings. A separate calculation of its harmonic phonons, in the same method, gave an imaginary mode. That may mean that the crystal would distort at 0 K. These values are for the structure as given.", "Through its 10 O, Sr shares edges with 6 Sr, 2 Hf and 4 P, and corners with 2 P. Through its 6 O, Hf shares edges with 2 Sr, and corners with 6 P. Through its 4 O, P shares edges with 2 Sr, and corners with 1 Sr and 3 Hf.", "Another structure of this formula, one built by analogy with a form of SrTiP₂O₈, in space group C2/c, lies 5 meV per atom below the crystal, which counts as a tie, and has nearly the same volume.", "The relaxed crystal is itself among the listed phases, one from OQMD.", "No moments survive from a start with parallel spins.", "The band gap is direct, at the zone-boundary point k = (1, 0, 0). Here k is in the reciprocal axes of the conventional cell."]}, "run_times": {"relaxation_and_ground_state": ["The learned potential PET-MAD, first guess at the structure, which DFT may not use (12 atoms): 15 s on 4 vCPUs (AMD EPYC).", "r²SCAN single point, 3 runs (12 atoms): from 7 s (48 k-points) to 16 s (240 k-points) on 4 vCPUs (AMD EPYC), summing to 35 s.", "r²SCAN relaxation (12 atoms, 63 k-points, 5 steps): 15 s on 4 vCPUs (AMD EPYC).", "r²SCAN single point with band energies (12 atoms, 63 k-points, bands at 129 k-points): 7 s on 16 vCPUs (AMD EPYC).", "r²SCAN single point with band energies (12 atoms, 63 k-points, bands at 11 k-points): 8 s on 4 vCPUs (AMD EPYC).", "r²SCAN+SOC single point with band energies (12 atoms, 48 k-points, bands at 9 k-points): 9 s on 16 vCPUs (AMD EPYC).", "Together these used 9.1 vCPU-minutes."]}}